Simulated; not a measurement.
{"formula": "BaPtSb", "space_group": "P-6m2", "property": "relaxed structure and formation energy", "method": {"name": "r²SCAN+rVV10", "program": "our DFT code", "known_error": "On compounds with a large volume per atom in our tests, it missed measured formation enthalpies by 0.06 eV per atom and volumes by 1.7% on average."}, "notes": ["A learned potential took the relaxation's first steps, and DFT finished it. No distortion of lower symmetry was looked for, except any that an order of spins or orbitals brings, so the crystal may be unstable against one.", "The values with spin–orbit coupling rest on a further run, with no atom moved. All the others leave it out. In our tests on six compounds, our DFT code and VASP differed by 0.01 eV per atom on average in the coupling's effect on the formation energy.", "The hull is built from a list of measured and predicted phases of these elements, in the same method. Most of those were relaxed by a learned potential and then loosely by DFT, which in a few left the potential's cell as it was.", "In our tests the cohesive energies of 22 transition metals missed by 0.4 eV per atom on average, and a compound carries its elements' errors in proportion.", "The states at the Fermi level are averaged over about 0.1 eV.", "The formation energy is relative to bcc Ba, fcc Pt and rhombohedral Sb."], "values": {"formation_energy_eV_per_atom": -1.071, "energy_above_hull_meV_per_atom": 0, "cohesive_energy_eV_per_atom": 4.79, "band_gap_eV": 0.0, "states_at_fermi_level_per_eV_per_atom": 0.6, "unenhanced_sommerfeld_coefficient_mJ_per_K2_per_mol_of_atoms": 1.42, "density_g_per_cm3": 8.57, "volume_Å3_per_atom": 29.32, "magnetic_order": "none", "formation_energy_with_spin_orbit_eV_per_atom": -1.042, "band_gap_with_spin_orbit_eV": 0.0, "states_at_fermi_level_with_spin_orbit_per_eV_per_atom": 0.68, "dimensions_of_bonding": 3, "is_polar": false, "nearest_neighbours_Å": {"Pt–Sb": 2.63, "Ba–Pt": 3.59}, "neighbours": {"Ba": "6 Pt at 3.59 Å and 6 Sb at 3.59 Å", "Pt": "3 Sb at 2.63 Å and 6 Ba at 3.59 Å", "Sb": "3 Pt at 2.63 Å and 6 Ba at 3.59 Å"}, "lowest_mixture_of_other_formulas": [{"formula": "Ba3Pt2Sb3", "space_group": "Cmcm", "share_of_atoms": 0.667, "formation_energy_eV_per_atom": -1.087, "structure_is_from": "Alexandria"}, {"formula": "BaPt2Sb2", "space_group": "P4/nmm", "share_of_atoms": 0.208, "formation_energy_eV_per_atom": -0.886, "structure_is_by_analogy": true}, {"formula": "BaPt2", "space_group": "Fd-3m", "share_of_atoms": 0.125, "formation_energy_eV_per_atom": -0.863, "structure_is_from": "the Materials Project"}], "energy_above_that_mixture_meV_per_atom": -54}, "measured": ["The measured Debye temperature is 186 K, from the low-temperature heat capacity, on single crystals (Kudo et al., arXiv:1809.00756, 2018).", "The measured superconducting critical temperature is 1.64 K, by heat capacity, on single crystals (Kudo et al., arXiv:1809.00756, 2018).", "The measured Sommerfeld coefficient is 6.86 mJ/K² per mole of formula units, by heat capacity, on single crystals (Kudo et al., arXiv:1809.00756, 2018).", "Measured: Sommerfeld coefficient 2.29 mJ/(K² mol of atoms) (by heat capacity, on single crystals)."], "structure": {"cell": {"a": 4.554, "c": 4.896}, "sites": [["Ba", "1a", 0, 0, 0], ["Pt", "1d", "1/3", "2/3", 0.5], ["Sb", "1f", "2/3", "1/3", 0.5]], "relaxed_in": "r²SCAN+rVV10", "before_relaxation": {"source": "a calculated one from the Materials Project", "space_group": "P-6m2", "cell": {"a": 4.568, "c": 4.986}, "sites": [["Ba", "1a", 0, 0, 0], ["Pt", "1d", "1/3", "2/3", 0.5], ["Sb", "1f", "2/3", "1/3", 0.5]]}}, "notes_on_the_results": {"notes": ["Only estimates put some other structures of this formula higher, so one may still be lower. They rest partly on a stored DFT result in our DFT code's r²SCAN, shifted by a fit to the scale of our DFT code's r²SCAN+rVV10, and partly on a structure that a learned potential relaxed, and DFT didn't. The nearest are in space groups P2_13 and Pnma, and are estimated to lie about 30 and 95 meV per atom higher.", "The relaxed crystal is itself among the listed phases, one from the Materials Project, and the Materials Project or the COD lists a sample in its space group.", "No lower state came from starting with parallel or opposed spins."]}, "run_times": {"relaxation_and_ground_state": ["Our DFT code, r²SCAN+rVV10 single point, 9 runs: from 7 s (3 atoms, 448 k-points, light settings) to 60 s (6 atoms, 256 k-points, spin-polarised, light settings) on 4 vCPUs (Intel Xeon), summing to 4.7 min.", "Our DFT code, r²SCAN+rVV10 relaxation (3 atoms, 8×8×8 k-mesh, 5 steps): 49 s on 4 vCPUs (Intel Xeon).", "Our DFT code, r²SCAN+rVV10 relaxation (3 atoms, 3,150 k-points, 5 steps): 49 s on 16 vCPUs (AMD EPYC).", "Our DFT code, r²SCAN+rVV10 single point with band energies (3 atoms, 648 k-points, bands at 228 k-points): 27 s on 4 vCPUs (Intel Xeon).", "Our DFT code, r²SCAN+rVV10 single point with density of states (3 atoms, 2,028 k-points): 25 s on 4 vCPUs (Intel Xeon).", "Our DFT code, r²SCAN+rVV10+SOC single point with density of states (3 atoms, 2,028 k-points): 20 s on 16 vCPUs (AMD EPYC).", "Together these used 44 vCPU-minutes."]}}